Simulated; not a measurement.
{"formula": "Mg2V2O7", "space_group": "P-1", "property": "point defect", "of": {"defect": "Si on V's site", "site": ["V", "2i", 0.3575, 0.2905, 0.8634]}, "method": {"name": "r²SCAN supercell at one k-point, searched from several starting structures in PBEsol, relaxed in VASP, given its energies by single points in our DFT code, corrected for its size, and set against HSE06's band edges, with VASP's changes of energy in a larger supercell of 176 atoms", "program": "VASP 6.6.1 for the supercells' structures, with our DFT code for their energies, our DFT code for the band edges and the permittivity, and pydefect 0.10.1 for the correction", "known_error": "Twenty-four acceptors' levels were 0.26 eV from measured ones on average, and mostly too deep, and localised holes were up to 0.8 eV too deep; formation energies were 0.5 eV off for Schottky and Frenkel pairs, nearly all in halides, and a like calculation of neutral oxygen vacancies was 0.8 eV off; those tests had no larger supercell, with which 21 acceptors' error fell from 0.22 to 0.16 eV. All those tests but the oxygen vacancies' had VASP's energies for the supercells, and not our DFT code's. The cells weren't relaxed again in our DFT code, which would usually change the energies only slightly. A capture's relaxation and emission peak are more sensitive to that."}, "notes": ["Only the nearest neighbours are listed, so longer bonds may be left out. An element's sites are numbered in the order in which the structure lists them. In such a compound of V, HSE06's gap may be too wide as well as too narrow, and the levels' depths err with it. The edges' error also passes into the formation energies of charged states, and of those with a shallow or localised carrier.", "The remaining notes are on the crystal's structure and ground state.", "A real form can lie above another if it is made at high pressure or temperature. DFT can also misrank two forms, as r²SCAN puts rutile above anatase, and hcp Co above bcc.", "In our tests on thirteen oxides of pentavalent V, the gap in r²SCAN was from 13% narrower than the measured one to 30% wider, and more often wider."], "caution": "Some of these results are doubtful; see the notes after them.", "values": {"host_band_gap_eV": 4.32, "stable_charges": null, "transition_levels": [{"charges": "+2/+1", "above_valence_band_eV": null, "below_conduction_band_eV": null}, {"charges": "+1/0", "above_valence_band_eV": null, "below_conduction_band_eV": null}, {"charges": "0/-1", "above_valence_band_eV": 1.78, "below_conduction_band_eV": 2.54, "kind": "hole localised at the defect"}], "formation_energy_with_fermi_level_at_valence_band_top_eV": {"+2": 0.9, "+1": null, "0": 1.56, "-1": 3.34}, "formation_energy_with_fermi_level_in_mid_gap_eV": 1.18, "growth_for_these_energies": {"favours_the_defect": "most", "chemical_potentials_from_elements_at_0_K_eV": {"Si": -6.86, "V": -6.11}, "in_equilibrium_with": ["O₂ gas at 1000 K and 1 bar", "solid Mg₃V₂O₈ from the Materials Project", "solid SiO₂ from the Materials Project"]}, "unpaired_electrons": {"+2": 1, "+1": 0, "0": 1, "-1": 0}, "capture_of_a_carrier": {"charge_before": 0, "captures": "electron", "zero_phonon_line_eV": 2.54, "relaxation_energy_eV": 1.05, "mean_phonon_energy_meV": 66, "huang_rhys_factor": 15.9, "classical_barrier_to_nonradiative_capture_eV": 0.52, "emission_peak_if_radiative_eV": 1.48, "emission_width_at_300_K_eV": 0.67}}, "structure": {"cell": {"a": 4.93, "b": 5.407, "c": 10.593, "alpha": 101.01, "beta": 102.38, "gamma": 98.56}, "sites": [["Mg", "2i", 0.012, 0.2896, 0.084], ["Mg", "2i", 0.0738, 0.2869, 0.5832], ["V", "2i", 0.3575, 0.2905, 0.8634], ["V", "2i", 0.4621, 0.1524, 0.3598], ["O", "2i", 0.1325, 0.4599, 0.7863], ["O", "2i", 0.1925, 0.0784, 0.933], ["O", "2i", 0.2095, 0.0543, 0.4379], ["O", "2i", 0.2642, 0.6147, 0.5402], ["O", "2i", 0.2929, 0.5813, 0.0449], ["O", "2i", 0.317, 0.2636, 0.2345], ["O", "2i", 0.3981, 0.1193, 0.7096]], "relaxed_in": "r²SCAN", "starting_structure": "a measured one from the Crystallography Open Database"}, "ground_state": {"method": "r²SCAN", "program": "our DFT code", "energy_above_hull_meV_per_atom": 9, "magnetic_order": "none"}, "notes_on_the_results": {"notes": ["Charges from +3 to −1 were calculated, in a supercell of 88 atoms whose images lie 10.5 Å apart. There, at one mean-value k-point, away from Γ, VASP relaxed 72 defect structures with PBEsol, and then, with r²SCAN, the best at each charge that the defect held. A relaxation stops, often at its first step in the second functional, once it is predicted to gain under 4 meV more in the first or 8 meV in the second, and that gain is counted. One that runs out of steps may have up to 50 meV left. The size correction (after Kumagai and Oba) uses a static permittivity of 7.6 to 18.7 by axis. Each of two sites of V had its own search through the charges. The numbers here are for the site V1, on which the defect costs least in r²SCAN, to within 0.05 eV, at a charge of 0.", "Aligned by the mean electrostatic potential, HSE06's valence-band top lies 0.70 eV below r²SCAN's, and its conduction-band bottom 0.55 eV above r²SCAN's, whose gap is 3.07 eV with the supercell's settings. Unless it is said below, a deep level stays put while those edges move, so its depth changes by that edge's shift.", "The formation energies and levels are from single points in our DFT code with r²SCAN, at the same k-point, on the structures that VASP relaxed: the perfect cell's and the defect's at charges of +2, +1, 0 and −1, and also as the trapped hole distorts it. The elements' energies are our DFT code's too, as the chemical potentials are. The structures, the spins, the orbitals that decide which states count, the changes in the larger supercell and the relaxation that follows a capture are VASP's. So are r²SCAN's own gap and band edges above, and the energy by which the perfect crystal traps a carrier, which therefore compares only roughly with the energies here. Any other structure's energy is VASP's, plus the two codes' difference at the nearest of those charges.", "With r²SCAN, VASP also relaxed the states that are stable or nearly so in a larger supercell, of 176 atoms whose images lie 13.2 Å apart, and corrected them likewise. That changed their energies by +0.02 eV at +2, −0.08 eV at +1, −0.02 eV at 0 with the hole trapped and 0.00 eV at −1. The results include those changes, while the structures, the relaxation that follows a capture and any other state's energy are the first cell's. Counting from the valence-band top, the first cell alone gave (+2/0) unsettled at 0.35 eV; (0/−1) at 1.76 eV.", "The charges' crossing (+2/−1) lies 0.81 eV above the valence-band top. At the level (0/−1) the hole is localised on a pair of O that were 2.71 Å apart. Its energy is taken from the orbital that it empties, in the distorted cell with that orbital filled, since r²SCAN would spread it out, and moves with the valence-band top from r²SCAN to HSE06.", "At a charge of −1, it has 4 O at 1.62 to 1.69 Å, where V had 4 O at 1.68 to 1.78 Å. At a charge of +2, with one unpaired electron and 79% of the atoms' spin on two O, it has 5 O at 1.61 to 1.84 Å, where V had 4 O at 1.68 to 1.78 Å, and lies 1.0 Å off the site, and one O atom has moved 1.3 Å off its site, and two O have formed a bond of 1.48 Å. At a charge of 0 the defect has the localised hole. It is shared by two O, which close from 2.71 to 2.50 Å and hold 49% and 43% of its orbital.", "At a charge of +1 it or the atoms near it can rearrange, but the best such structure that was found misses being stable by 0.24 eV where it comes nearest: it has 5 O at 1.59 to 1.82 Å, where V had 4 O at 1.68 to 1.78 Å, and lies 0.5 Å off the site, and one O atom has moved 1.0 Å off its site, and two O have formed a bond of 1.54 Å.", "At a charge of 0 the defect can capture an electron from the conduction-band bottom, which frees 2.54 eV. The atoms then move, by 2.1 amu^½ Å in mass-weighted distance, and give 1.05 eV to phonons, so the emission peaks at 1.48 eV. Of that relaxation, 0.33 eV is the correction for the cell's size, mostly for the ions' polarisation beyond it. The motion and its forces are only those within the cell. By the forces that set off that motion, the phonons' mean energy is 66 meV, and so the Huang–Rhys factor is 16. That makes the band 0.62 eV wide at half its height in the cold, and 0.67 eV at 300 K. The two states' parabolas cross 0.52 eV up, which is the classical barrier to capture without light. Any error in HSE06's gap passes into these energies. Stiff modes rule the phonons' mean energy, so the Huang–Rhys factor is a lower bound. The electron is taken from its band's edge, though by this method it first traps itself in this crystal, by 0.83 eV, which would lower the zero-phonon line by as much. In our tests in GaN, this method's emission peaks were 0.15 to 0.9 eV too low.", "The levels on the other site are only for information, and are from r²SCAN's energies in the first supercell, counted from HSE06's valence-band top. On V2 it costs 0.50 eV more in mid-gap, and has (+2/0) at 0.85 eV; (0/−1) at 1.70 eV.", "The closed shell at a charge of +1 came out unstable beside a stable open one, from whose structure it wasn't started. So a lower form or spin of it may have been missed, and its energy and levels aren't settled. By this method a hole also traps itself in the perfect crystal, by 0.74 eV, so no more than the rest of its depth binds it to the defect.", "These numbers aren't settled, and are only for information. The charges that came out stable are +2, 0 and −1. With the Fermi level at the valence-band top, the formation energy came out at 1.47 eV at a charge of +1. Counted from the valence-band top, the runs put the level (+2/0) at 0.33 eV.", "O₂ is taken as no richer than at 1000 K and 1 bar, and all else is at 0 K. With the Fermi level less than 0.98 eV below the conduction-band bottom its energy is below zero, so it would form until it had pushed the Fermi level back.", "The remaining notes are on the crystal's structure and ground state.", "The crystal lies 9 meV per atom above another structure of this formula, a measured one (COD 9009746) in space group P2_1/c."]}, "run_times": {"this_property": ["Our DFT code, r²SCAN single point, 7 runs: from 19 s to 2.7 min (both of those: 88 atoms, 1 k-point, charged cell) on 4 vCPUs (Intel Xeon), summing to 6.1 min.", "Our DFT code, HSE06 single point with band energies (22 atoms, 24 k-points, bands at 5 k-points): 97 s on 16 vCPUs (AMD EPYC).", "Our DFT code, r²SCAN single point with band energies (22 atoms, 84 k-points, bands at 4 k-points): 7 s on 16 vCPUs (AMD EPYC).", "Our DFT code, r²SCAN DFPT Γ-point phonons, permittivity and Born charges with their ground state (22 atoms, 40 k-points, further k-points of its own for the field's response): 5 s on one H100 GPU.", "pydefect, finite-size charge corrections, 88 runs: 2 to 5 s each on 4 vCPUs, summing to 3.8 min.", "Our DFT code, r²SCAN single point with band energies (22 atoms, 84 k-points, bands at 14 k-points): 22 s on 4 vCPUs (Intel Xeon).", "Its runs, timed or not, include those on the perfect crystal, and any on an element, but not those behind its hull of competing phases."]}}